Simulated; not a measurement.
{"formula": "Ca3HfRh4", "space_group": "P4/mmm", "property": "electric field gradients and quadrupole couplings", "method": {"name": "r²SCAN", "program": "dft", "known_error": "In our tests on 74 crystals, 83 quadrupole couplings of various elements lay typically 10% from the measured ones, and within 25% four times in five, though small ones can be far off."}, "notes": ["The gradients are for atoms at rest. Vzz is the tensor's principal value of largest size. A coupling is the size of eQVzz/h, for the isotope's tabulated quadrupole moment Q (Stone, IAEA, INDC(NDS)-0833, 2021). A site's number counts its element's sites in the structure's order.", "Spin–orbit coupling is left out, which can move the gradients at and beside Hf. In our tests it moved some heavy elements' by next to nothing, and Bi's in Bi₂Se₃ by over half."], "caution": "Some of these results are doubtful; see the notes after them.", "values": {"sites": {"Ca1": {"Vzz_1e21_V_per_m2": -0.8, "asymmetry": 0.0, "Vzz_axis": "along c", "isotope": "43Ca", "quadrupole_coupling_size_MHz": 0.789, "highest_NQR_line_MHz": 0.169}, "Ca2": {"Vzz_1e21_V_per_m2": -0.98, "asymmetry": 0.0, "Vzz_axis": "along c", "isotope": "43Ca", "quadrupole_coupling_size_MHz": 0.967, "highest_NQR_line_MHz": 0.207}, "Hf": {"Vzz_1e21_V_per_m2": 6.33, "asymmetry": 0.0, "isotope": "177Hf", "quadrupole_coupling_size_MHz": 516, "highest_NQR_line_MHz": 111}, "Rh1": {"Vzz_1e21_V_per_m2": 2.44, "asymmetry": 0.0}, "Rh2": {"Vzz_1e21_V_per_m2": -2.19, "asymmetry": 0.0}}}, "structure": {"cell": {"a": 3.3, "c": 13.904}, "sites": [["Ca", "1a", 0, 0, 0], ["Ca", "2g", 0, 0, 0.2506], ["Hf", "1b", 0, 0, 0.5], ["Rh", "2h", 0.5, 0.5, 0.127], ["Rh", "2h", 0.5, 0.5, 0.394]], "relaxed_in": "r²SCAN", "starting_structure": "a calculated one from the Alexandria database"}, "ground_state": {"method": "r²SCAN", "program": "dft", "energy_above_hull_meV_per_atom": 61, "magnetic_order": "none"}, "notes_on_the_results": {"notes": ["At Hf, Rh1 and Rh2, a coarser mesh of k-points may change the gradient by up to a quarter, or by 0.04 × 10²¹ V/m² where it is small."]}, "run_times": {"this_property": ["r²SCAN single point with electric field gradients (8 atoms, 2,592 k-points): 17 s on 16 vCPUs (AMD EPYC).", "r²SCAN single point with electric field gradients (8 atoms, 1,176 k-points): 33 s on 4 vCPUs (AMD EPYC).", "Together these used 6.7 vCPU-minutes."]}}